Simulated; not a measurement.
{"formula": "MnSe2", "space_group": "Pa-3", "property": "the paramagnet's gap, local moments and mass enhancement, from its d electrons' repulsion", "method": {"name": "DFT+DMFT, starting from the crystal as relaxed in r²SCAN", "program": "w2dynamics 1.1.5; Quantum ESPRESSO 7.5; TRIQS 4.0.2", "settings": {"double_counting": "following", "bands": "pbesol", "kelvin": 600, "anion_u": true}, "run_in": "PBEsol+DMFT at 600 K", "by_quantity": ["band gap: PBEsol+DMFT at 600 K, paramagnetic"], "in_general": "Dynamical mean-field theory solves open d shells' density–density repulsion by quantum Monte Carlo, without magnetic order, spin–orbit coupling or correlations between atoms. It starts from DFT, with a fixed U lowering anions' p levels. U is from linear response (±0.5 eV), and J 70% of the atom's. Gaps are mostly within 1 eV of measurement (Fe₂O₃'s is nearly doubled), γ within about threefold. Some Mott insulators stay metallic. This calculation starts from PBEsol's bands. In our tests its gaps on r²SCAN's and PBEsol's bands differed by up to about 0.8 eV, either way. On r²SCAN's its γ was lower in 9 of 10 metals, typically by 15%, and so further below measurement in 8. On r²SCAN's bands over a third of the high-spin oxides of Mn, Fe and Co didn't settle, and so got no values. On PBEsol's, the fluoride MnF₂'s gap is 2 to 4 eV too narrow. Quantum ESPRESSO gives the bands and U. TRIQS gives the orbitals and lattice sums, and w2dynamics the Monte Carlo, which TRIQS repeats. Our own scripts run the loop, fit the self-energy, and derive gaps, masses and γ.", "caveats": ["A broad band may give none, though it holds many states. The gap is found from a self-energy that is continued from imaginary frequencies, so gaps that differ by under about 0.4 eV may differ only by noise.", "Hund's coupling, the double counting and the use of a U on anions were chosen here to suit measured gaps, masses and heat capacities, perhaps including this crystal's."]}, "notes": ["DFT+DMFT of the paramagnet at 600 K, by w2dynamics and TRIQS on Quantum ESPRESSO's PBEsol bands without spin. The p levels are lowered by a fixed U, from linear response in other compounds: 3 eV on Se. The d shells have U from linear response and J at 70% of the free atom's: 5.7 and 0.76 eV for Mn."], "structure": {"cell": {"a": 6.407}, "sites": [["Mn", "4a", 0, 0, 0], ["Se", "8c", 0.3924, 0.3924, 0.3924]], "relaxed_in": "r²SCAN", "starting_structure": "a measured one from the Crystallography Open Database"}, "values": {"paramagnet's_state_by_DMFT_(insulator_semimetal_bad_metal_damped_metal_or_Fermi_liquid)": "insulator", "paramagnet's_gap_by_DMFT_in_eV": 1.3, "magnetic_ions'_share_of_the_states_at_the_poorer_edge_of_the_gap_by_DMFT_taken_as_0_if_there_is_no_gap_or_a_wide_band_sets_it_in_%": 10, "mass_enhancement_by_DMFT": null, "electronic_heat_capacity_coefficient_γ_by_DMFT_per_formula_unit_in_mJ/(mol_K²)": null, "paramagnet's_largest_lasting_local_moment_along_one_axis_by_DMFT_in_μB": 4.7, "largest_instantaneous_local_moment_along_one_axis_by_DMFT_in_μB": 4.77}, "notes_on_the_results": {"notes": ["The paramagnet is an insulator, with a gap of 1.3 eV, where the bands have none. In their nearest 0.5 eV, the main bodies of states are 29% Mn d on the filled side and 10% Mn d on the empty one.", "Mn's d shell holds 5.15 electrons with its share of the bonds (5.81 in the bands), and that number fluctuates by ±0.45. Electrons in each orbital, lowest level first: t₂g 1.00 × 2; t₂g 1.01; eg 1.07 × 2.", "Mn's moment is 4.77 μB at any instant, as a root mean square along one axis, and 4.75 μB of that lasts rather than being screened. Its d states peak at about −3.4 and +2.8 eV from the middle of the gap. Peaks that lie over 1 eV away are rough, and may merge. A broad band may give none, though it holds many states. The gap is found from a self-energy that is continued from imaginary frequencies, so gaps that differ by under about 0.4 eV may differ only by noise."]}, "run_times": {"this_calculation": ["Quantum ESPRESSO, DFPT@PBEsol linear-response Hubbard U with its ground state (12 atoms, 1 perturbed atom, coarse k- and q-meshes): 91 s on 16 vCPUs (Intel Xeon)."]}}